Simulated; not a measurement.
{"formula": "CsH2AsO4", "space_group": "Fdd2", "property": "quasiparticle band gap", "method": {"name": "G₀W₀ from r²SCAN, without phonons or spin–orbit coupling, but for the values that name the coupling", "program": "dft", "known_error": "In our tests on 11 crystals to which it gave over 7 eV, G₀W₀ from r²SCAN missed the measured band gap by 0.45 eV on average and by up to 0.9, and was too wide in all five oxides and too narrow in three of four fluorides."}, "notes": ["For the gap with spin–orbit coupling, each band edge is moved as the coupling moves it in r²SCAN.", "Excitons absorb light below this gap: by some tens of meV in a covalent semiconductor, by up to several tenths of an eV in an oxide, and by 1 to 4 eV where molecular ions or separate groups, such as NO₂⁻ or VO₄³⁻, hold them.", "The DFT code gives the quasiparticle levels, and our own scripts extrapolate them in plane waves and k-points and interpolate them onto a denser mesh of k-points.", "Coordinates of k are in the reciprocal axes of the conventional cell."], "caution": "Some of these results are doubtful; see the notes after them.", "values": {"band_gap_eV": 7.65, "gap_type": "direct, or nearly so", "valence_top_at": "Γ", "conduction_bottom_at": "Γ", "least_direct_gap_eV": 7.65, "numerical_error_eV": 0.08, "quasiparticle_weight_at_valence_top": 0.79, "quasiparticle_weight_at_conduction_bottom": 0.86, "gap_between_the_same_states_in_r²SCAN_eV": 4.87, "gap_between_the_same_states_with_bare_exchange_eV": 14.6, "band_gap_with_spin_orbit_eV": 7.65, "least_direct_gap_with_spin_orbit_eV": 7.65}, "structure": {"cell": {"a": 11.192, "b": 11.605, "c": 7.887}, "sites": [["Cs", "8a", 0, 0, 0], ["H", "16b", 0.0716, 0.2091, 0.634], ["As", "8a", 0, 0, 0.5195], ["O", "16b", 0.0269, 0.3812, 0.1305], ["O", "16b", 0.1191, 0.0266, 0.3842]], "relaxed_in": "r²SCAN", "starting_structure": "a measured one, of the deuterated compound, from the Crystallography Open Database"}, "ground_state": {"method": "r²SCAN", "program": "dft", "energy_above_hull_meV_per_atom": 0, "band_gap_eV": 4.87, "magnetic_order": "none"}, "notes_on_the_results": {"notes": ["Other k-points, in another valley or along a flat band, lie so near an edge in energy that whether the gap is direct is too close to tell. Taken at face value, the valence band is 0.04 eV lower at the zone-boundary point k = (1, 0, 0) than at Γ.", "On 32 k-points, with the screening and the empty bands cut off at 100 eV, G₀W₀'s gap is an unconverged 7.24 eV. Extrapolating the mesh, from 8 and 32 points, changes that by −0.01 eV. Extrapolating the basis, by runs with harder PAW files and cutoffs of up to 260 eV on a coarser mesh, and by a remainder that is fitted to higher cutoffs in small cells, changes it by +0.43 eV. The numerical error is about ±0.08 eV, mostly from the basis.", "Leaving out phonons usually makes so wide a gap wider than the real one, but G₀W₀ itself can fall short here, and the two errors then partly cancel: against measured gaps with the phonons' narrowing removed, G₀W₀ from r²SCAN was 0.3 eV too narrow in MgO and 0.9 in LiF.", "Spin–orbit coupling changes r²SCAN's gap by under 0.02 eV."]}, "run_times": {"this_property": ["G₀W₀@r²SCAN quasiparticle energies with their ground state, 4 runs (16 atoms): from 11 s (2 k-points, 632 bands, 100 eV screening cutoff) to 62 s (2 k-points, 1,283 bands, 165 eV screening cutoff) on 4 vCPUs, summing to 2.1 min.", "G₀W₀@r²SCAN quasiparticle energies with their ground state, 2 runs (16 atoms): 33 s (32 k-points, 632 bands, 100 eV screening cutoff) and 34 s (2 k-points, 2,488 bands, 260 eV screening cutoff) on 16 vCPUs (AMD EPYC).", "r²SCAN single point with band energies (16 atoms, 32 k-points, bands at 7 k-points): 14 s on 4 vCPUs (Intel Xeon).", "r²SCAN+SOC single point with band energies (16 atoms, 32 k-points, with a search for the band edges over many further k-points): 14 s on 16 vCPUs (AMD EPYC).", "Together these used 31 vCPU-minutes."]}}